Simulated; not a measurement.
{"formula": "AlN", "space_group": "F-43m", "property": "relaxed structure and ground state", "method": {"name": "revPBE+D3", "program": "dft", "in_general": "The crystal is relaxed with density functional theory in a plane-wave PAW code, using revPBE+D3, with spin. That is revPBE, a GGA functional, with the D3(BJ) correction for dispersion forces. DFT starts from a learned potential's guess (PET-MAD or PET-OMat) where that lies near the starting structure, and from the starting structure too where the guess goes far. A few collinear magnetic orders are tried wherever a moment survives, and the relaxation keeps the starting symmetry unless such an order lowers it. All this is at 0 K, for perfectly ordered crystals, without zero-point energy, spin–orbit coupling or a Hubbard U."}, "values": {"volume_Å3_per_atom": 10.37, "density_g_per_cm3": 3.28, "formation_energy_eV_per_atom": -1.395, "band_gap_eV": 3.36, "least_direct_gap_eV": 4.24, "magnetic_order": "none"}, "structure": {"cell": {"a": 4.361}, "sites": [["Al", "4a", 0, 0, 0], ["N", "4c", 0.25, 0.25, 0.25]], "relaxed_in": "revPBE+D3", "starting_structure": "a calculated one from the Materials Cloud three-dimensional crystals database, as copied in the data set Massive Atomic Diversity", "before_relaxation": {"space_group": "F-43m", "cell": {"a": 4.378}, "sites": [["Al", "4a", 0, 0, 0], ["N", "4c", 0.25, 0.25, 0.25]]}}, "notes_on_the_results": {"notes": ["Relaxed AlN: space group F-43m, 2 atoms in the primitive cell, 10.37 Å³ per atom, 3.28 g/cm³", "Neighbours: Al has 4 N at 1.89 Å [AlN₄ tetrahedron]. N has 4 Al at 1.89 Å. The shortest Al–Al distance is 3.08 Å.", "Formation energy: −1.395 eV per atom, from fcc Al (space group Fm-3m) and N₂ molecules.", "Magnetism: no moments survive from a start with parallel spins.", "Band gap (revPBE+D3): 3.36 eV, indirect, from Γ to X. The least direct gap is 4.24 eV, at Γ."]}, "run_times": {"this_calculation": ["revPBE+D3 single point, 2 runs (2 atoms): 1 s (432 k-points, spin-polarised) and 1 s (12×12×12 k-mesh) on 4 vCPUs (Intel Xeon).", "revPBE+D3 relaxation (2 atoms, 432 k-points, 4 steps): 4 s on 4 vCPUs (Intel Xeon).", "revPBE+D3 single point with band energies, 3 runs (2 atoms, 432 k-points): from 1 s (bands at 96 k-points) to 1 s (bands at 6 k-points) on 4 vCPUs (Intel Xeon), summing to 3 s.", "s-dftd3, D3 dispersion energies at several volumes (2 atoms): 2 s on 4 vCPUs (AMD EPYC).", "Together these used 44 vCPU-seconds."]}}